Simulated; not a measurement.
{"formula": "CaNiPtGe2", "space_group": "I-4m2", "property": "Bader charges", "method": {"name": "r²SCAN, with Bader's analysis of the density", "program": "our DFT code", "known_error": "In our tests on over 100 crystals, our DFT code's and VASP's mean charges of an element differed by 0.01 e in the median, and by about 0.3 e at most, in perchlorates, where our DFT code's match a calculation with all the electrons."}, "notes": ["A Bader charge is not an oxidation state: in a salt it's usually smaller, and in an alloy it also counts how the atoms share the space.", "Our own script averages the atoms' charges, and gives any maximum of the density on a bond between two like atoms of a non-metal or metalloid to those atoms.", "Electrons between the atoms, as in an electride, count as an atom's unless the density has a maximum there.", "The values leave out spin–orbit coupling."], "values": {"mean_charges_e": {"Ca": 1.43, "Ni": -0.13, "Pt": -1.07, "Ge": -0.11}, "mean_basin_volumes_Å3": {"Ca": 13.4, "Ni": 14.6, "Pt": 23.0, "Ge": 18.6}}, "structure": {"cell": {"a": 4.157, "c": 10.217}, "sites": [["Ca", "2a", 0, 0, 0], ["Ni", "2c", 0, 0.5, 0.25], ["Pt", "2d", 0, 0.5, 0.75], ["Ge", "4e", 0, 0, 0.3748]], "relaxed_in": "r²SCAN", "starting_structure": "a calculated one from the Alexandria database"}, "ground_state": {"method": "r²SCAN", "program": "our DFT code", "energy_above_hull_meV_per_atom": 36, "magnetic_order": "none"}, "run_times": {"this_property": ["Our DFT code, r²SCAN single point with Bader charges (5 atoms, 972 k-points): 22 s on 4 vCPUs (AMD EPYC)."]}}